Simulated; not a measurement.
{"formula": "KNO3", "space_group": "Pnma", "property": "band gap", "method": {"name": "HSE06, without phonons or spin–orbit coupling, but for the values that name the coupling", "program": "dft"}, "notes": ["The nitrate ion also absorbs light near 4.1 eV, by an excitation within the ion, which a band gap leaves out (in water at 303 nm: Holliman et al., 2017, Sci. Rep. 7, 11105)."], "structure": {"cell": {"a": 6.226, "b": 5.421, "c": 9.198}, "sites": [["K", "4c", 0.2457, 0.25, 0.0836], ["N", "4c", 0.0915, 0.25, 0.7462], ["O", "4c", 0.095, 0.25, 0.6099], ["O", "8d", 0.0917, 0.0496, 0.8144]], "relaxed_in": "r²SCAN", "starting_structure": "a measured one from the Crystallography Open Database"}, "values": {"band_gap_eV": 5.0, "gap_type": "direct", "valence_top_at": "Γ", "conduction_bottom_at": "Γ", "least_direct_gap_eV": 5.0, "band_gap_with_spin_orbit_eV": 5.0}, "ground_state": {"method": "r²SCAN", "program": "dft", "energy_above_hull_meV_per_atom": 0, "band_gap_eV": 3.51, "magnetic_order": "none"}, "notes_on_the_results": {"notes": ["Spin–orbit coupling doesn't change the gap in r²SCAN on this structure, and so is taken not to change HSE06's."], "on_the_method": {"known_error": "In our tests on crystals other than halides to which it gave 4 to 6 eV, HSE06 missed 14 measured band gaps by 0.4 eV on average, nearly always too narrow, and 28 edges of absorption by as much, either way."}}, "run_times": {"this_property": ["HSE06 single point with band energies (20 atoms, 18 k-points, bands at 6 k-points): 26 s on 16 vCPUs (Intel Xeon).", "r²SCAN+SOC single point with band energies (20 atoms, 36 k-points, with a search for the band edges over many further k-points): 10 s on 16 vCPUs (AMD EPYC).", "Together these used 9.6 vCPU-minutes.", "Of these, the runs added for a study of the band edges with spin–orbit coupling (methods run: r²SCAN+SOC) used 2.7 vCPU-minutes.", "A calculation may also rest on runs that weren't added for it."]}}